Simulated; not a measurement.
{"formula": "MgO", "space_group": "Fm-3m", "property": "the elastic constants, and the bulk, shear and Young's moduli", "method": {"name": "small strains, starting from the crystal as relaxed in r²SCAN+D4", "program": "our DFT code", "run_in": "r²SCAN+D4", "as_run": ["Our DFT code strained the relaxed crystal, in r²SCAN+D4."], "in_general": "The cell is strained slightly along each independent direction, its atoms are relaxed, and the elastic constants are read from the stresses, in the ground state's own method and magnetic order. The moduli are Hill's means for a dense polycrystal at 0 K. They say how a perfect crystal gives at first, and nothing of when it yields or breaks. Our DFT code, VASP or ABINIT gives the forces and stresses, and our own scripts fit the constants to them. Outside our DFT code they also relax the atoms, and they correct VASP's stress for its cutoff."}, "notes": ["Our DFT code strained the relaxed crystal, in r²SCAN+D4."], "values": {"bulk_modulus_in_GPa": 169, "shear_modulus_in_GPa": 138, "Young's_modulus_in_GPa": 326}, "structure": {"cell": {"a": 4.194}, "sites": [["Mg", "4a", 0, 0, 0], ["O", "4b", 0.5, 0.5, 0.5]], "relaxed_in": "r²SCAN+D4", "starting_structure": "a measured one from the Crystallography Open Database"}, "notes_on_the_results": {"notes": ["Elastic constants in GPa (atoms relaxed under strains of about 1%): C₁₁ = 319, C₁₂ = 94.2, C₄₄ = 158.", "A polycrystal, by Hill's mean: bulk modulus 169 GPa, shear modulus 138 GPa, Young's modulus 326 GPa, Poisson's ratio 0.18.", "A scan of these strained cells with the program dftd4 found no sharp step in D4."]}, "run_times": {"this_calculation": ["Our DFT code, r²SCAN+D4 relaxation in a fixed cell for the elastic constants, 3 runs (2 atoms, 10×10×10 k-mesh, 1 step): 1 to 2 s each on 4 vCPUs, summing to 5 s.", "dftd4, D4 dispersion coefficients under strain (2 atoms): 1 s on 4 vCPUs (AMD EPYC).", "Together these used 24 vCPU-seconds."]}}